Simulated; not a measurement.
{"formula": "Ni14CuSn", "space_group": "Amm2", "property": "plasma frequency and Fermi velocity", "method": {"name": "r²SCAN", "program": "The DFT code and BoltzTraP2 26.3.1", "known_error": "In our tests on 28 metals, its plasma frequencies missed the measured ones by 13% in the median and were mostly too high, most of all in the magnets Fe and FeSn, at 1.7 and 2.6 times the measured."}, "notes": ["The sums over the Fermi surface are at 300 K, without spin–orbit coupling. The plasma frequency is Drude's, unscreened. All electrons are taken to have one mean free path λ, which isn't calculated. Correlations that make electrons heavier are left out.", "These are the figures of the magnetic order that is given, and can change much with that order.", "The remaining notes are on the crystal's structure and ground state.", "r²SCAN can give a metal moments that are too large, or that the real one lacks, and can choose the wrong order."], "caution": "Some of these results are doubtful; see the notes after them.", "structure": {"cell": {"a": 8.209, "b": 5.025, "c": 8.653}, "sites": [["Ni", "2a", 0, 0, 0], ["Ni", "2a", 0, 0, 0.5004], ["Ni", "4c", 0.2415, 0, 0.1642], ["Ni", "4c", 0.2473, 0, 0.6664], ["Ni", "4d", 0, 0.2493, 0.7487], ["Ni", "4e", 0.5, 0.2501, 0.084], ["Ni", "8f", 0.2402, 0.2462, 0.9181], ["Cu", "2b", 0.5, 0, 0.8357], ["Sn", "2b", 0.5, 0, 0.3345]], "relaxed_in": "r²SCAN", "starting_structure": "a calculated one from the Alexandria database"}, "values": {"plasma_frequency_eV": 4.38, "rms_fermi_velocity_1e5_m_per_s": 2.68, "resistivity_times_mean_free_path_1e-16_ohm_m2": 9.76, "lowest_plasma_frequency_eV": 4.23, "highest_plasma_frequency_eV": 4.5, "resistivity_times_mean_free_path_along_best_axis_1e-16_ohm_m2": 8.16, "resistivity_times_mean_free_path_along_worst_axis_1e-16_ohm_m2": 10.9, "spin_polarisation_of_current_percent": 55}, "ground_state": {"method": "r²SCAN", "program": "dft", "energy_above_hull_meV_per_atom": 73, "magnetic_order": "ferromagnetic"}, "notes_on_the_results": {"notes": ["The plasma frequency is 4.50 eV along b, 4.41 along a and 4.23 along c, with a root mean square of 4.38.", "The resistivity times λ is 8.16 × 10⁻¹⁶ Ω m² along b, 10.7 along a and 10.9 along c, with a harmonic mean of 9.76.", "The mean plasma frequency is 3.86 eV for the majority spin and 2.08 eV for the minority spin, which add in squares. In these sums the two spins have 0.15 and 0.99 states per eV and atom, with root-mean-square velocities of 6.44 and 1.37 × 10⁵ m/s. With one relaxation time, the current's spin polarisation is 55%, in favour of the majority spin.", "A check of the slopes at some points suggests that the interpolation makes the plasma frequency about 3% too low."]}, "run_times": {"this_property": ["r²SCAN single point with band energies, 73 runs (16 atoms, 1,200 k-points, spin-polarised): from 1.7 min (bands at 266 k-points) to 7.7 min (bands at 160 k-points) on 16 vCPUs, summing to 5.4 h.", "BoltzTraP2, band interpolation and Boltzmann transport, 4 runs (16 atoms, 29 bands): from 16 s (93 irreducible k-points) to 38 s (1,405 irreducible k-points) on 4 vCPUs (AMD EPYC), summing to 99 s.", "BoltzTraP2, band interpolation and Boltzmann transport, 2 runs (16 atoms, 29 bands): 63 s (3,726 irreducible k-points) and 6.9 min (10,403 irreducible k-points) on 32 vCPUs.", "Together these used 91 vCPU-hours."]}}